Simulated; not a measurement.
{"what": "Modifying a surface, as before an etch: added Br, on bare NbN(100)", "coverage": "2 Br atoms in the cell, which is 2.6 per nm², or 1/4 for each (1×1) cell of the unreconstructed face", "series": "The coverage changes, through 1, 2, 4, 6, 8 and 12 in the cell.", "method": "Plane-wave PAW DFT in our DFT code, with a smooth cutoff centred on 570 eV, a shifted 4×4 mesh, a dipole correction, and Gaussian smearing of 0.2 eV, extrapolated to zero. Slabs and gases were relaxed in r²SCAN+rVV10. RPBE and rev-vdW-DF2 are single points on the r²SCAN+rVV10 structures and lattice, and of those only rev-vdW-DF2 has dispersion. The cell keeps the untreated lattice, so a modified layer can be strained. Energies have no zero-point, thermal or spin–orbit terms, and none is a barrier. Each slab's energy had a search for lower electronic states, spin-polarised ones included. Each gas is the lowest of a few shapes, in each functional's own lowest spin, which needn't be the measured ground state.", "starting_surface": "Nb₃₂N₃₂, over 77.5 Å². The slab was cut from the bulk crystal, with 4 atomic layers. The lowest 2 are held at the bulk's places.", "search": "Basin hopping with short anneals, on the learned potentials PET-MAD-XS and PET-MAD-S (1.6), which have no spin, tried 6,871 structures, with the added atoms on the surface, in its bonds and beneath it. The lowest structures with other added elements were also tried here, first on a learned potential. The surface's own atoms could move, but none was added or lost. A structure didn't count if a molecule had come off, if two like added atoms had bonded, if one lay among the held atoms, or if it stood over 6 Å above the starting top. DFT calculated 5 of them and relaxed 1, with PET-MAD-S choosing the optimiser's steps. DFT ranked them without spin, apart from the few that had a search for lower states. The lowest in this cell needn't be the real surface's form, nor one that it can reach.", "known_errors": "This surface's values haven't been checked against measurements. On elemental metals, r²SCAN+rVV10 overbound 14 measured adatoms by a mean 12% of their bonds (0.41 eV), and RPBE erred by 5%. Against nine measured enthalpies of reactions among main-group gases, the bare electronic energies were off by a mean 2% (0.16 eV) in r²SCAN+rVV10, 8% in RPBE, 5% in rev-vdW-DF2 and 2% in HSE06. Against four of tungsten's fluorides, which also lack spin–orbit coupling, r²SCAN+rVV10 overbound by a mean 7% (0.9 eV). Removal energies haven't been checked against measurements, and aren't etch rates. They can jump by several eV between coverages, with how well the hole heals. Of about 1,600 whose remaining atoms another calculation also reached, a fifth were over 10% lower with the rest in its lowest known form. RPBE's removal energies can be far below the others'. In one test each on Si, TiN and HfO₂, relaxing the slabs in RPBE at its own volume raised them by 1, 5 and 19% (up to 0.65 eV), which closed under a fifth of that difference. A second search, twice as hard and from another seed, ended over 0.05 eV a cell above or below the first in 3 of 78 plain overlayers, and in 33 of 76 rebuilt layers. Those 33 differed by a median 3% of the mean reaction energy (0.04 eV), and four by over 10%. On the same structures and one k-point, VASP differed from our DFT code by a mean 0.7% in both 173 reaction energies (0.01 eV) and 100 removal energies (0.03 eV).", "lowest_structure_in_r²SCAN+rVV10": "The added atoms lie on the surface, and break none of its back bonds.", "reaction_energies_eV (negative is downhill)": [{"reaction": "1/2 Br₂(g) → Br(surface)", "mean_from_the_starting_surface": {"r²SCAN+rVV10": -2.43, "RPBE": -1.78, "rev-vdW-DF2": -2.14}, "methods_on_its_sign": "they agree", "mean_from_1_to_2_in_the_cell": {"r²SCAN+rVV10": -2.34, "RPBE": -1.69, "rev-vdW-DF2": -2.07}}, {"reaction": "Br(g) → Br(surface)", "mean_from_the_starting_surface": {"r²SCAN+rVV10": -3.6, "RPBE": -2.9, "rev-vdW-DF2": -3.38}, "methods_on_its_sign": "they agree"}, {"reaction": "HBr(g) → Br(surface) + 1/2 H₂(g)", "mean_from_the_starting_surface": {"r²SCAN+rVV10": -1.91, "RPBE": -1.31, "rev-vdW-DF2": -1.7}, "methods_on_its_sign": "they agree"}], "taking_off_an_atom": {"about": "The energy to take one atom of the surface into the gas, alone or with ligands from within 5 Å. PET-MAD-S ranked up to 12 unlike atoms that have enough within that reach, mostly with only their own and the nearest others, and DFT relaxed what the easiest of those left behind. That had no further search, so each value is an upper bound on its reaction's energy in this cell. A lone atom was taken from a modified site. Bonds and moves are net changes, since a like atom can drop into the hole. Only these products were tried.", "from_this_surface": [{"leaves_as": "NbBr(g)", "its_unpaired_electrons_in_r²SCAN+rVV10": 4, "energy_eV": {"r²SCAN+rVV10": 7.94, "RPBE": 6.72, "rev-vdW-DF2": 8.47}, "methods_on_the_sign": "they agree", "bonds_cut": {"Nb–N": 5}, "its_ligands": "It had 1 of its 1 ligand already.", "atoms_tried": 3, "largest_move_of_the_rest_Å": 0.21}], "from_the_starting_surface": [{"leaves_as": "Nb(g)", "its_unpaired_electrons_in_r²SCAN+rVV10": 5, "energy_eV": {"r²SCAN+rVV10": 8.64, "RPBE": 7.92, "rev-vdW-DF2": 9.38}, "methods_on_the_sign": "they agree", "bonds_cut": {"Nb–N": 5}, "atoms_tried": 1, "largest_move_of_the_rest_Å": 0.2}]}, "the_modified_layer": {"about": "All in r²SCAN+rVV10, as means over each group. For the surface's own atoms, two numbers are the values before and after the modification. Bonds are judged by distance. A back bond joins two of the starting surface's atoms, other than H and terminal groups, and counts as broken once it's 25% longer or another atom has gone into it. ICOHP (more negative for a stronger covalent bond, and not a bond energy) and the bond order ICOBI come from our DFT code's own, still provisional projection, and compare only between bonds of the same elements. Bader's charges are left out where their basins are in doubt. Löwdin's depend on the projection, and show only trends.", "added_atoms": [{"atoms": "2 Br, bonded to 1 Nb", "height_over_those_Å": 2.57, "Bader_charge_e": -0.61, "Löwdin_charge_e": -0.38, "Br–Nb": {"length_Å": 2.57, "ICOHP_eV": -3.81, "ICOBI": 0.69}}], "lowest_and_highest_added_atom_over_the_starting_top_Å": [2.44, 2.44], "mean_distance_to_the_nearest_like_added_atom_Å": {"Br": 6.22}, "the_surface's_atoms": [{"atoms": "2 Nb, bonded to 1 Br of the added atoms", "rise_Å": 0.17, "Bader_charge_e": [1.81, 1.96], "change_of_Löwdin_charge_e": 0.03, "back_bonds_an_atom": {"before": 5.0, "kept": 5.0}, "kept_back_bonds": {"to": "N", "length_Å": [2.19, 2.227], "ICOHP_eV": [-3.76, -3.37], "ICOBI": [0.57, 0.493]}}], "broken_back_bonds_in_the_cell": 0}, "levels_eV": {"work_function_before_and_after": {"r²SCAN+rVV10": [3.18, 5.32], "RPBE": [3.0, 5.1], "rev-vdW-DF2": [3.56, 5.46]}, "its_change": {"r²SCAN+rVV10": 2.14, "RPBE": 2.1, "rev-vdW-DF2": 1.9}}, "other_structures": {"others_that_r²SCAN+rVV10_relaxed_to_within_0.01_to_0.2_eV_a_cell": 0}, "structure": {"about": "Relaxed in r²SCAN+rVV10, in Cartesian Å, and without its 32 deepest atoms.", "cell": [[8.805, 0.0, 0.0], [0.0, 8.805, 0.0], [0.0, 0.0, 26.0]], "added": ["Br 2.27 2.18 11.19", "Br 6.67 6.58 11.19"], "others": ["N 2.17 4.44 8.73", "N 6.57 0.03 8.73", "N 8.80 2.18 8.70", "N 4.40 6.58 8.70", "N 4.43 2.19 8.66", "N 0.03 6.59 8.66", "N 2.19 8.78 8.64", "N 6.59 4.38 8.64", "Nb 2.23 2.28 8.62", "Nb 6.63 6.69 8.62", "Nb 4.37 4.39 8.46", "Nb 8.77 8.79 8.46", "Nb 2.22 6.56 8.46", "Nb 6.62 2.16 8.46", "Nb 8.77 4.35 8.46", "Nb 4.36 8.76 8.46", "Nb 4.32 6.75 6.49", "Nb 8.72 2.34 6.49", "Nb 6.74 8.69 6.49", "Nb 2.33 4.29 6.49", "Nb 8.69 6.74 6.46", "Nb 4.28 2.34 6.46", "Nb 2.35 8.72 6.46", "Nb 6.75 4.31 6.46", "N 6.50 6.50 6.41", "N 2.10 6.51 6.41", "N 2.10 2.10 6.41", "N 6.51 2.11 6.41", "N 4.54 4.54 6.40", "N 0.13 0.13 6.40", "N 0.14 4.54 6.39", "N 4.55 0.14 6.39"]}, "second_code": {"method": "r²SCAN+rVV10 single points on the same structures, in our DFT code and in VASP (600 eV), in eV. Both use one k-point, so they compare the codes and aren't converged values.", "1/2 Br₂(g) → Br(surface)": {"our DFT code": -2.48, "VASP": -2.49}}, "run_times": ["r²SCAN+rVV10 relaxation of the starting surface in our DFT code, with other functionals' single points (64 atoms): 2,398 s on 16 vCPUs (Intel Xeon).", "r²SCAN+rVV10 relaxations of a gas in our DFT code, with other functionals' single points, 6 runs (1 to 2 atoms): 29 to 4,189 s each on 8 vCPUs (AMD EPYC, AMD EPYC 9755).", "relaxations with the treatment undone, on the learned potential PET-MAD-S (1.6): 32 s on 32 vCPUs (AMD EPYC 9755).", "r²SCAN+rVV10 relaxations of the surfaces that products leave behind, in our DFT code, with other functionals' single points, 2 runs (63 to 64 atoms): 1,106 to 1,122 s each on 32 vCPUs (AMD EPYC 9755, Intel Xeon 6975P-C).", "basin hopping on the learned potentials PET-MAD-XS and PET-MAD-S (1.6), 2 runs (66 atoms): 733 to 740 s each on 16 vCPUs (AMD EPYC, Intel Xeon).", "r²SCAN+rVV10 relaxations of a coverage's candidates in our DFT code, with other functionals' single points (66 atoms): 1,451 s on 32 vCPUs (AMD EPYC 9755).", "relaxations with a learned potential, and not DFT (66 atoms): 1 s on one shared H100.", "a look for atoms to remove, on the learned potential PET-MAD-S (1.6): 20 s on 32 vCPUs (AMD EPYC 9755).", "single point with r²SCAN+rVV10 in our DFT code, 2 runs (64 to 66 atoms): 249 to 320 s each on 16 vCPUs (AMD EPYC 9755)."]}